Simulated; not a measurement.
{"formula": "CdSe", "space_group": "Pm-3n", "property": "refractive index and optical absorption", "method": {"name": "r²SCAN+rVV10 by independent particles, moved to HSE06's gap, without excitons, local fields, phonons or spin–orbit coupling", "program": "dft", "known_error": "In our tests on 54 crystals with direct gaps over 1.2 eV, it missed the refractive index measured below the gap by 3% on average, while Abbe numbers were about a quarter too high, and absorption near the edge was often only half the measured."}, "notes": ["The onsets share the error of HSE06's gap. In our tests on 150 semiconductors to which it gave 1 to 4 eV, HSE06 missed the measured gap by 0.3 eV on average, and was up to about 1 eV too narrow in ionic ones.", "The remaining notes are on the crystal's structure and ground state.", "The gap in r²SCAN+rVV10 is typically 20 to 30% too narrow, by our tests."], "caution": "Some of these results are doubtful; see the notes after them.", "structure": {"cell": {"a": 7.514}, "sites": [["Cd", "6c", 0.25, 0, 0.5], ["Se", "6d", 0.25, 0.5, 0]], "relaxed_in": "r²SCAN+rVV10", "starting_structure": "a calculated one from the Alexandria database"}, "values": {"refractive_index_at_long_wavelengths": 2.27, "electronic_permittivity": 5.14, "refractive_index_at_589_nm": 2.48, "abbe_number": null, "onset_of_direct_absorption_at_1_per_μm_eV": 1.69, "onset_above_band_gap_eV": 0.02, "onset_of_direct_absorption_at_10_per_μm_eV": 2.94, "direct_absorption_at_589_nm_per_μm": 5.2, "efficiency_of_an_ideal_solar_cell_0.5_μm_thick_by_direct_absorption_percent": 28.4}, "measured": ["Measured on CdSe (P63mc): electronic permittivity 6.2.", "Measured on CdSe (P63mc): electronic permittivity 6.", "Measured on CdSe (P63mc): electronic permittivity 6.1.", "Measured on CdSe (phase not stated): refractive index 2.45 (wavelength region 1-8 um).", "Measured on CdSe (hexagonal, 6mm, P63mc): refractive index 2.54 (at 1150 nm, uniaxial).", "Measured on CdSe (P63mc): refractive index 2.6 (300 K, near the band gap, on its long-wavelength side)."], "ground_state": {"method": "r²SCAN+rVV10", "program": "dft", "energy_above_hull_meV_per_atom": 139, "magnetic_order": "none"}, "notes_on_the_results": {"notes": ["Every transition is moved up by 0.50 eV, which makes the least direct gap 1.66 eV, as in HSE06. That is also its band gap.", "The transition across r²SCAN+rVV10's least direct gap, at Γ, is allowed: its Kane energy 2|p|²/m is 8.24 eV, as a mean over polarisations. That is summed over the 3 transitions within about 0.03 eV of the lowest.", "Up to 9 eV, the mean ε₂, smoothed by 0.1 eV, has peaks of 7.2 at 5.1 eV, 6.9 at 5.8 eV, 7.7 at 7.3 eV and 6.3 at 7.9 eV.", "Light of 589 nm lies above the direct gap, so the index there is the real part of a complex one, which we haven't tested and which can change fast with the wavelength. The index doesn't rise from 656 nm to 486, where it is 2.52 and 2.46, so it has no Abbe number.", "Sunlight (AM1.5G) offers 23.6 mA/cm² above the band gap of 1.66 eV, of which a film 500 nm thick on a mirror, with no reflection at its front, absorbs 22.6. With only the radiative loss of a perfect absorber with that gap, a film's efficiency would be 28.4%.", "Spin–orbit coupling, which is left out, narrows the band gap by 0.08 eV, and may move the onsets by as much.", "The remaining notes are on the crystal's structure and ground state.", "The crystal lies 139 meV per atom above another structure of this formula, a measured one (COD 9016056) in space group P6_3mc."]}, "run_times": {"this_property": ["HSE06 single point (12 atoms, 32 k-points): 18 s on 16 vCPUs (AMD EPYC).", "r²SCAN+rVV10 single point with independent-particle optics (12 atoms, 54 k-points, 181 bands, k·p interpolation between the k-points): 43 s on 4 vCPUs (Intel Xeon).", "r²SCAN+rVV10 single point with independent-particle optics (12 atoms, 54 k-points, 1 k-point for the optics, 21 empty bands): 27 s on 4 vCPUs (Intel Xeon).", "Together these used 9.5 vCPU-minutes."]}}